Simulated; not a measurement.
{"title": "A matched pair for the selective deposition of Ru: Ru(EtCp)₂, with SiMe₃(NMe₂) as the inhibitor, on hydroxylated SiGe and on SiOCH", "precursor": "Ru(EtCp)₂ [bis(ethylcyclopentadienyl)ruthenium]", "inhibitor": "SiMe₃(NMe₂) [(dimethylamino)trimethylsilane]", "co-reactant": "H₂ [hydrogen]", "series": ["Selective deposition: Ru(EtCp)₂ [bis(ethylcyclopentadienyl)ruthenium], after SiMe₃(NMe₂) [(dimethylamino)trimethylsilane], on two surfaces. The first is each member in turn, and the second is methylated amorphous SiO₂ (a model of SiOCH), with 2.8 Si–CH₃ and 1.4 OH per nm²"], "method": "Plane-wave PAW DFT, on periodic slabs. Learned potentials quenched any glass and proposed the poses and paths, and r²SCAN+rVV10 refined the lowest, so it gives the structures, bond lengths and charges. The other functionals' energies are single points on those structures, with hybrids only where the slab has a gap. A lower pose or path may exist, and only a few sorts of first reaction were searched. On a layer those were up to three sorts at what is left of the surface, and one attack on the inhibitor.", "known_errors": "Such calculations failed our test of whether they predict a measured selectivity. A kinetic rule, which we fixed beforehand, turned their energies into a call of growth on one surface, on the other, or with no selectivity. It was right for 22 of 50 published cases (44%), where always saying “no selectivity” is right for 25. Of the 25 selective cases it got 6 and had 3 backwards, and it called 9 of the other 25 selective. Where all the functionals agreed it was right for 19 of 38. On 24 further cases it got 11, as does that same guess. This tests the slabs, the energies and that rule together, and says nothing of any one energy's accuracy. The simpler comparisons of rates that are given here weren't tested themselves, and neither they nor the methods' agreement should be read as a forecast of whether or where a film grows. Each surface is one small, ideal patch, which is taken to stay as it is. A rate is that of the most reactive site that was found, however scarce, so a face with few such sites can seem as reactive as one with many. Steps, grain boundaries, dirt, later reactions, the precursor's decomposition in the gas and the growth of nuclei are left out, so a ratio of first steps' rates isn't a film's selectivity. This method's transition states missed our check against measurements: r²SCAN+rVV10 put 18 of 19, mostly of small molecules on silicon and metals, lower against the gas than experiments do, and was off by 0.38 eV on average (76% of their mean size, or 3.7 decades in a rate at 250 °C), and rev-vdW-DF2 by 0.30 eV (59%). A second check judged r²SCAN+rVV10's mean errors by pass marks that we fixed beforehand. Its measurements are mostly of small molecules, and its desorptions mostly of weakly bound ones, near 200 K. The 55 free-energy barriers to desorption from metals were 22% off, mostly too high, which passes, but is no better than guessing one value for all (rev-vdW-DF2 was 30% off, mostly too low, and misses). Without Au and Ag r²SCAN+rVV10's error is 32%, which would miss. The 31 on bare oxides and graphite were 18% off, which passes (rev-vdW-DF2 was 29% off, and misses). The 20 prefactors of desorption were 1.5 decades off, mostly too high, which only just passes, but is no better than guessing one value for all. The 16 free-energy barriers to a first reaction on metals were 26% off, mostly too low, which misses (rev-vdW-DF2 was 26% off, mostly too low, and misses). The 14 free-energy barriers to a layer's decomposition on metals were 51% off, mostly too high, which misses, and is no better than guessing one value for all (rev-vdW-DF2 was 50% off, and misses). The worst was four times too high, in a perfect layer that left its fragments no free site, and 3 more layers gave no value. The 10 chances that a precursor reacts at a collision were 4.2 decades off, too high in 8, which misses, and is no better than guessing one value for all (rev-vdW-DF2 was 4.0 decades off, too high in 8, and misses). About half of those references are our estimates from the dose that saturates a face, whereas the calculation is for its best site. The 12 chances that H₂ or CH₄ reacts at a collision with a metal were 1.6 decades off, too high in 12, which passes (rev-vdW-DF2 was 1.0 decades off, too high in 10, and passes). The 43 full layers' densities were 27% off, which misses. On metals the outcome was right for 42 of 43 molecules that react on heating, and 18 of 27 that leave whole, which misses. Another 5 of its slowest cases hadn't ended. No rate was checked for a precursor of Mo, Ru or Hf, on a native oxide, or for any precursor on a layer. The SiOCH slab may not be in its lowest form. ", "definitions": "Energies are electronic ones, in eV, with no zero-point term. A binding energy, a top and a reaction energy count from the surface and the molecule apart, and are negative where they lie lower. A reaction's top is its highest saddle, or what stands in for one, and its products may lie higher still. Its barrier is that top above the whole molecule's bound state, as it's given. No barrier was searched between that state and the gas or a path's start, so the desorption barrier is taken as the binding's size. A reaction's values are those of the site where its path was followed, and its product may lie lower at another. A table of the fastest reaction's rates takes each method's own fastest at each temperature. But on a layer each reaction's way in from the gas was followed too, and gives the top where it's the harder step. A layer's loss counts from the intact layer, with any co-reactant apart. It's that of one of the better-held molecules, so a weaker one may go sooner, and the last ones later. A method that has no value for it is given r²SCAN+rVV10's in the fates. Those and the uptakes are a freshly dosed layer's, before any co-reactant. A star marks what is bound to the surface, and ·H a molecule or ligand that has taken up a hydrogen.", "rates": {"about": "Rates are by transition-state theory, from each named method's energies on r²SCAN+rVV10's structures, with a value for each temperature. The spread is the range of the methods' logarithms. rev-vdW-DF2 and optB88-vdW are close kin, so their agreement shows little. Gases are ideal, with their translation, rigid rotation, symmetry number and spin. Calculated vibrations are r²SCAN+rVV10's harmonic ones, of the whole molecule and of the surface's light atoms that it engages. A small imaginary one counts as real, and any under 50 cm⁻¹ is raised to that. Estimated vibrations come from a rule of ours, which turns a gas's rigid motions into soft vibrations and is fitted to calculated ones, so their prefactors are only typical ones. On 919 calculated states, most of them outside that fit, it misses the free energy's thermal part by 12% on average (about 13-fold in a rate at 280 °C), and by far more with bulky ligands, so it's shifted to match a like calculated state where there is one. For a bulky precursor that is bonded or reacting on an insulator's layer, that shift instead comes from fits of ours to how tightly its structure is held, made on about 4,000 calculated states. With each face left out in turn, they miss those states' thermal part by 5% on average (about threefold in a rate at 250 °C). They're less sure in the most crowded states, and at a top that is no saddle. Every site is taken to cover 0.2 nm², to match the calculated one, to ignore its neighbours and to trap each molecule that strikes it while it's empty. Desorption follows from that by detailed balance. “At once” marks a constant over kT/h, about 10¹³ s⁻¹, where this theory fails and no spread is given. A reaction's rate is how fast an unreacted site is converted for good, if that were its only reaction. A product can fall back until its by-product leaves, or until a further step uses it up, which is assumed to take a second. Only the time that a site spends unreacted is counted, so a rate can exceed that step's. A layer's group that leaves as a molecule counts as lost only once it's in the gas. The rate includes the wait for a molecule, so it can't exceed the collisions, and methods that all reach that limit may still differ on the barrier. Tunnelling, other conformers and a weakly bound molecule's free gliding are left out, so the spread isn't the whole error. These are single steps on an ideal face, and not rates of growth.", "celsius": [150, 250, 350], "pressures_Pa": {"precursor": 10, "inhibitor": 100, "co-reactant": 100}}, "surfaces": {"hydroxylated SiGe": {"is": "Si₀.₅Ge₀.₅(100), with OH on each dimer's Si and H on its Ge, on alternate sides of the row", "note": "The alloy is one random arrangement, with each layer half Ge and every dimer Si–Ge, whereas Ge gathers at a real face.", "slab's_band_edges_from_the_vacuum_eV": {"r²SCAN+rVV10": {"highest_filled": -4.72, "lowest_empty": -3.24}, "HSE06-D3(BJ)": {"highest_filled": -4.98, "lowest_empty": -3.09}}}, "SiOCH": {"is": "methylated amorphous SiO₂ (a model of SiOCH), with 2.8 Si–CH₃ and 1.4 OH per nm²", "note": "This is one patch of 1.5 nm² of one glass, whose sites differ from each other and from other patches'. It has strained small rings, and hollows about 5 Å deep. Its methyls are all on top, where a real low-k film also has them inside, and often pores.", "slab's_band_edges_from_the_vacuum_eV": {"r²SCAN+rVV10": {"highest_filled": -7.73, "lowest_empty": -1.43}, "HSE06-D3(BJ)": {"highest_filled": -8.57, "lowest_empty": -1.24}}}}, "precursor_on_the_clean_surfaces": {"hydroxylated SiGe": {"cell": "1.22 nm², 84 atoms before the gas, 2×2 k-points and 540 eV", "whole_molecule": {"held_by": "no bond or hydrogen bond, going by distances", "shortest_distances_Å": {"its C to the face's H": 2.09}, "binding_energy_eV": {"r²SCAN+rVV10": -0.99, "rev-vdW-DF2": -0.9, "optB88-vdW": -1.15, "HSE06-D3(BJ)": -1.07, "ωB97M-V": -1.05, "spread": "0.25 eV (25%)"}, "vibrations": "calculated", "desorption": {"log10_prefactor_per_second_at_250_C": 17.5, "log10_rate_constant_per_second": {"r²SCAN+rVV10": [7.0, 9.0, 10.4], "rev-vdW-DF2": [8.1, 9.9, 11.1], "optB88-vdW": [5.2, 7.6, 9.1], "HSE06-D3(BJ)": [6.0, 8.2, 9.7], "ωB97M-V": [6.3, 8.5, 9.9], "spread": [2.9, 2.3, 2.0]}}}, "fastest_reaction_by_r²SCAN+rVV10_at_250_C": {"equation": "O–H* + Ru(EtCp)₂ → O–Ru(EtCp)* + EtCpH", "doubts": ["Its rate, and any one energy for its whole equation, let the by-product leave as the product takes its settled form, which has more bonds to the face. No barrier to that was searched for, so the rate is an upper limit."], "sort": "exchange of its EtCp with the face's O–H", "lengths_at_its_top_Å": {"O–H, parting": 1.75, "H–C, forming": 1.14, "Ru–O, forming": 2.85}, "reaction_energy_with_the_by_product_in_the_gas_eV": {"r²SCAN+rVV10": 1.43, "rev-vdW-DF2": 1.35, "optB88-vdW": 1.17, "HSE06-D3(BJ)": 1.53, "spread": "0.36 eV (25%)"}, "vibrations": "calculated", "log10_prefactor_per_second_at_250_C": 11.6}, "other_reactions": [{"equation": "Ge–H* + Ru(EtCp)₂ → Ge–Ru(EtCp)* + EtCpH", "doubts": ["Some of these results are doubtful; see the notes after them."], "r²SCAN+rVV10": {"reaction_energy_with_the_by_product_in_the_gas_eV": 1.57}, "notes_on_the_results": {"doubts": ["On its path the molecule comes near its periodic image, so the values include that contact.", "A path with a saddle 0.16 eV lower was passed over, for its poorer product or its other stages."]}}, {"equation": "Ru(EtCp)₂ → Ru(EtCp)* + EtCp*, with further changes of bonds, opening one of the face's Si–Ge bonds", "doubts": ["Some of these results are doubtful; see the notes after them."], "r²SCAN+rVV10": {"reaction_energy_eV": 0.93}, "notes_on_the_results": {"doubts": ["Its saddle is that of one stage of the reaction, and wasn't joined to the reactants and the product, so a higher one may lie on the way.", "Bonds other than its own changed too, and the energies include that.", "On its path the molecule comes near its periodic image, so the values include that contact."]}}]}, "SiOCH": {"cell": "1.45 nm², 109 atoms before the gas, 1×1 k-points and 540 eV", "whole_molecule": {"held_by": "no bond or hydrogen bond, going by distances", "shortest_distances_Å": {"its C to the face's H": 2.1}, "bader_charge_of_the_bound_molecule_e": 0.03, "binding_energy_eV": {"r²SCAN+rVV10": -0.84, "rev-vdW-DF2": -0.77, "optB88-vdW": -1.1, "HSE06-D3(BJ)": -0.97, "ωB97M-V": -0.9, "spread": "0.33 eV (39%)"}, "vibrations": "calculated", "desorption": {"log10_prefactor_per_second_at_250_C": 17.3, "log10_rate_constant_per_second": {"r²SCAN+rVV10": [8.6, 10.3, 11.4], "rev-vdW-DF2": [9.3, 10.9, 11.9], "optB88-vdW": [5.5, 7.8, 9.3], "HSE06-D3(BJ)": [7.0, 9.0, 10.3], "ωB97M-V": [7.8, 9.6, 10.8], "spread": [3.8, 3.1, 2.6]}}}, "fastest_reaction_by_r²SCAN+rVV10_at_250_C": {"equation": "O–H* + Ru(EtCp)₂ → O–Ru(EtCp)* + EtCpH", "doubts": ["Some of these results are doubtful; see the notes after them."], "sort": "exchange of its EtCp with the face's O–H", "lengths_at_its_top_Å": {"O–H, parting": 1.24, "H–C, forming": 1.35, "Ru–O, forming": 2.17}, "reaction_energy_with_the_by_product_in_the_gas_eV": {"r²SCAN+rVV10": 1.98, "rev-vdW-DF2": 1.89, "optB88-vdW": 1.57, "HSE06-D3(BJ)": 1.96, "ωB97M-V": 2.02, "spread": "0.45 eV (23%)"}, "desorption_barrier_of_the_by_product_eV": {"r²SCAN+rVV10": 1.73, "rev-vdW-DF2": 1.62, "optB88-vdW": 1.71, "HSE06-D3(BJ)": 1.57, "ωB97M-V": 1.57, "spread": "0.16 eV (9%)"}, "vibrations": "calculated", "log10_prefactor_per_second_at_250_C": 12.2, "notes_on_the_results": {"doubts": ["A stretch of its way has no located saddle, and a higher one may lie there."]}}}}, "inhibitor_on_the_clean_surfaces": {"hydroxylated SiGe": {"cell": "1.22 nm², 84 atoms before the gas, 2×2 k-points and 540 eV", "whole_molecule": {"held_by": "1 hydrogen bond between its N and the face's H", "shortest_distances_Å": {"its N to the face's H": 1.64}, "binding_energy_eV": {"r²SCAN+rVV10": -0.86, "rev-vdW-DF2": -0.83, "optB88-vdW": -0.99, "HSE06-D3(BJ)": -0.9, "ωB97M-V": -0.83, "spread": "0.16 eV (19%)"}, "vibrations": "calculated", "desorption": {"log10_prefactor_per_second_at_250_C": 18.0, "log10_rate_constant_per_second": {"r²SCAN+rVV10": [8.9, 10.6, 11.8], "rev-vdW-DF2": [9.2, 10.9, 12.0], "optB88-vdW": [7.3, 9.4, 10.8], "HSE06-D3(BJ)": [8.4, 10.2, 11.5], "ωB97M-V": [9.3, 11.0, 12.1], "spread": [2.0, 1.6, 1.3]}}}, "fastest_reaction_by_r²SCAN+rVV10_at_250_C": {"equation": "O–H* + SiMe₃(NMe₂) → O–SiMe₃* + HNMe₂", "sort": "exchange of its NMe₂ with the face's O–H", "lengths_at_its_top_Å": {"O–H, parting": 1.69, "H–N, forming": 1.04, "Si–O, forming": 2.31}, "reaction_energy_with_the_by_product_in_the_gas_eV": {"r²SCAN+rVV10": -1.01, "rev-vdW-DF2": -0.94, "optB88-vdW": -1.05, "HSE06-D3(BJ)": -1.1, "ωB97M-V": -1.04, "spread": "0.16 eV (16%)"}, "desorption_barrier_of_the_by_product_eV": {"r²SCAN+rVV10": 0.32, "rev-vdW-DF2": 0.3, "optB88-vdW": 0.4, "HSE06-D3(BJ)": 0.35, "ωB97M-V": 0.34, "spread": "0.10 eV (31%)"}, "vibrations": "calculated", "log10_prefactor_per_second_at_250_C": 11.7}, "other_reactions": [{"equation": "Ge–H* + SiMe₃(NMe₂) → Ge–SiMe₃* + HNMe₂", "r²SCAN+rVV10": {"reaction_energy_with_the_by_product_in_the_gas_eV": -0.05}}]}, "SiOCH": {"cell": "1.45 nm², 109 atoms before the gas, 1×1 k-points and 540 eV", "whole_molecule": {"held_by": "1 hydrogen bond between its N and the face's H", "shortest_distances_Å": {"its N to the face's H": 1.68}, "bader_charge_of_the_bound_molecule_e": 0.08, "binding_energy_eV": {"r²SCAN+rVV10": -0.84, "rev-vdW-DF2": -0.79, "optB88-vdW": -0.98, "HSE06-D3(BJ)": -0.88, "ωB97M-V": -0.82, "spread": "0.19 eV (23%)"}, "vibrations": "calculated", "desorption": {"log10_prefactor_per_second_at_250_C": 18.2, "log10_rate_constant_per_second": {"r²SCAN+rVV10": [9.3, 11.0, 12.2], "rev-vdW-DF2": [9.9, 11.5, 12.6], "optB88-vdW": [7.6, 9.7, 11.0], "HSE06-D3(BJ)": [8.8, 10.6, 11.8], "ωB97M-V": [9.5, 11.2, 12.3], "spread": [2.3, 1.8, 1.6]}}}, "fastest_reaction_by_r²SCAN+rVV10_at_250_C": {"equation": "O–H* + SiMe₃(NMe₂) → O–SiMe₃* + HNMe₂", "sort": "exchange of its NMe₂ with the face's O–H", "lengths_at_its_top_Å": {"O–H, parting": 1.65, "H–N, forming": 1.05, "Si–O, forming": 2.31}, "reaction_energy_with_the_by_product_in_the_gas_eV": {"r²SCAN+rVV10": -1.0, "rev-vdW-DF2": -0.93, "optB88-vdW": -1.06, "HSE06-D3(BJ)": -1.07, "ωB97M-V": -1.02, "spread": "0.14 eV (14%)"}, "desorption_barrier_of_the_by_product_eV": {"r²SCAN+rVV10": 0.41, "rev-vdW-DF2": 0.4, "optB88-vdW": 0.57, "HSE06-D3(BJ)": 0.46, "ωB97M-V": 0.45, "spread": "0.17 eV (41%)"}, "vibrations": "calculated", "log10_prefactor_per_second_at_250_C": 11.9}}}, "inhibitor_layers": {"hydroxylated SiGe": {"form": "a layer of SiC₃H₉ from SiMe₃(NMe₂), held by Si–O bonds, in place of some of the face's H (SiMe₃(NMe₂) + H* → SiC₃H₉* + C₂H₇N)", "molecules_in_the_cell": 4, "molecules_per_nm2": 3.3, "height_Å": 3.6, "bonds_to_the_face": {"Si–O": {"for_each_molecule": 1.0, "mean_Å": 1.66}}, "share_of_the_face_hidden_from_above": 0.88, "widest_opening_from_above_Å": 1.4, "widest_opening_with_one_missing_Å": 4.2, "energy_of_adding_the_first_eV": {"r²SCAN+rVV10": -1.09, "rev-vdW-DF2": -0.98, "optB88-vdW": -1.1, "HSE06-D3(BJ)": -1.16, "ωB97M-V": -1.12, "spread": "0.18 eV (17%)"}}, "SiOCH": {"form": "a layer of SiC₃H₉ from SiMe₃(NMe₂), held by Si–O bonds, in place of some of the face's H (SiMe₃(NMe₂) + H* → SiC₃H₉* + C₂H₇N)", "doubts": ["Some of these results are doubtful; see the notes after them."], "molecules_in_the_cell": 1, "molecules_per_nm2": 0.7, "height_Å": 3.1, "bonds_to_the_face": {"Si–O": {"for_each_molecule": 1.0, "mean_Å": 1.65}}, "share_of_the_face_hidden_from_above": 0.2, "widest_opening_from_above_Å": 10.4, "face's_protons_left_in_the_cell": {"O–H": 1}, "energy_of_adding_the_first_eV": {"r²SCAN+rVV10": -1.0, "rev-vdW-DF2": -0.94, "optB88-vdW": -1.09, "HSE06-D3(BJ)": -1.1, "ωB97M-V": -1.03, "spread": "0.16 eV (16%)"}, "loss_by_H₂": {"equation": "C₃H₉Si* + H₂ → C₃H₁₀Si + H*", "reaction_energy_with_the_by_product_in_the_gas_eV": {"r²SCAN+rVV10": 1.37, "rev-vdW-DF2": 1.31, "optB88-vdW": 1.5, "HSE06-D3(BJ)": 1.38, "ωB97M-V": 1.38, "spread": "0.19 eV (14%)"}, "vibrations": "calculated", "log10_rate_per_molecule_per_second": {"r²SCAN+rVV10": [-27.3, -21.4, -17.4], "rev-vdW-DF2": [-26.5, -20.7, -16.8], "optB88-vdW": [-27.1, -21.2, -17.2], "HSE06-D3(BJ)": [-27.5, -21.5, -17.5], "ωB97M-V": [-28.8, -22.6, -18.4], "spread": [2.3, 1.9, 1.6]}}, "notes_on_the_results": {"doubts": ["The layer that we call full hides 20% of the face, not counting the face's own groups, and has an opening 10.4 Å wide. One more molecule can be added, and only our criterion on its energy stops the layer there."]}}}, "precursor_on_a_full_layer": {"hydroxylated SiGe": {"cell": "1.22 nm², with 132 atoms in the slab and its layer, 2×2 k-points and a cutoff of 540 eV", "not_searched": ["The layer leaves no site for exchange of its EtCp with the face's O–H.", "The clean face's reaction Ru(EtCp)₂ → Ru(EtCp)* + EtCp*, with further changes of bonds, opening one of the face's Si–Ge bonds wasn't searched here."], "whole_molecule": {"held_by": "no bond or hydrogen bond, going by distances", "shortest_distances_Å": {"its H to an inhibitor's H": 2.26}, "height_of_its_Ru_above_the_undisturbed_layer's_highest_heavy_atom_Å": 3.0, "binding_energy_eV": {"r²SCAN+rVV10": -0.57, "rev-vdW-DF2": -0.49, "optB88-vdW": -0.75, "HSE06-D3(BJ)": -0.58, "ωB97M-V": -0.65, "spread": "0.26 eV (46%)"}, "vibrations": "estimated", "desorption": {"log10_rate_constant_per_second": {"r²SCAN+rVV10": [12.8, "at once", "at once"], "rev-vdW-DF2": ["at once", "at once", "at once"], "optB88-vdW": [10.6, 12.1, 13.0], "HSE06-D3(BJ)": [12.7, "at once", "at once"], "ωB97M-V": [11.8, "at once", "at once"]}}}}, "SiOCH": {"cell": "1.45 nm², with 121 atoms in the slab and its layer, 1×1 k-points and a cutoff of 540 eV", "whole_molecule": {"held_by": "no bond or hydrogen bond, going by distances", "shortest_distances_Å": {"its C to the face's H": 2.61}, "height_of_its_Ru_above_the_undisturbed_layer's_highest_heavy_atom_Å": 0.3, "bader_charge_of_the_bound_molecule_e": 0.01, "binding_energy_eV": {"r²SCAN+rVV10": -0.72, "rev-vdW-DF2": -0.67, "optB88-vdW": -0.98, "HSE06-D3(BJ)": -0.82, "ωB97M-V": -0.82, "spread": "0.31 eV (43%)"}, "vibrations": "estimated", "desorption": {"log10_prefactor_per_second_at_250_C": 18.2, "log10_rate_constant_per_second": {"r²SCAN+rVV10": [10.9, 12.4, "at once"], "rev-vdW-DF2": [11.6, 12.9, "at once"], "optB88-vdW": [7.9, 9.9, 11.2], "HSE06-D3(BJ)": [9.7, 11.4, 12.5], "ωB97M-V": [9.7, 11.4, 12.5], "spread": [3.7, 3.0, null]}}}, "fastest_reaction_by_r²SCAN+rVV10_at_250_C": {"equation": "O–H* + Ru(EtCp)₂ → O–Ru(EtCp)* + EtCpH", "sort": "exchange of its EtCp with the face's O–H", "lengths_at_its_top_Å": {"O–H, parting": 1.26, "H–C, forming": 1.35, "Ru–O, forming": 2.14}, "reaction_energy_with_the_by_product_in_the_gas_eV": {"r²SCAN+rVV10": 2.46, "rev-vdW-DF2": 2.47, "optB88-vdW": 2.09, "HSE06-D3(BJ)": 2.47, "ωB97M-V": 2.47, "spread": "0.38 eV (15%)"}, "desorption_barrier_of_the_by_product_eV": {"r²SCAN+rVV10": 1.43, "rev-vdW-DF2": 1.43, "optB88-vdW": 1.5, "HSE06-D3(BJ)": 1.28, "ωB97M-V": 1.28, "spread": "0.22 eV (15%)"}, "vibrations": "estimated", "log10_prefactor_per_second_at_250_C": 12.8}}}, "precursor_on_a_layer_with_one_molecule_missing": {"hydroxylated SiGe": {"cell": "1.22 nm², with 120 atoms in the slab and its layer, 2×2 k-points and a cutoff of 540 eV", "not_searched": ["The clean face's reaction Ru(EtCp)₂ → Ru(EtCp)* + EtCp*, with further changes of bonds, opening one of the face's Si–Ge bonds wasn't searched here."], "whole_molecule": {"held_by": "no bond or hydrogen bond, going by distances", "shortest_distances_Å": {"its Ru to the face's H": 2.83}, "height_of_its_Ru_above_the_undisturbed_layer's_highest_heavy_atom_Å": 0.7, "binding_energy_eV": {"r²SCAN+rVV10": -0.93, "rev-vdW-DF2": -0.84, "optB88-vdW": -1.23, "HSE06-D3(BJ)": -0.99, "spread": "0.39 eV (42%)"}, "vibrations": "estimated", "desorption": {"log10_prefactor_per_second_at_250_C": 18.2, "log10_rate_constant_per_second": {"r²SCAN+rVV10": [8.5, 10.4, 11.7], "rev-vdW-DF2": [9.5, 11.2, 12.3], "optB88-vdW": [4.9, 7.5, 9.2], "HSE06-D3(BJ)": [7.7, 9.8, 11.1], "spread": [4.6, 3.7, 3.1]}}}, "fastest_reaction_by_r²SCAN+rVV10_at_250_C": {"equation": "O–H* + Ru(EtCp)₂ → O–Ru(EtCp)* + EtCpH", "sort": "exchange of its EtCp with the face's O–H", "lengths_at_its_top_Å": {"O–H, parting": 1.96, "H–C, forming": 1.12, "Ru–O, forming": 2.84}, "reaction_energy_with_the_by_product_in_the_gas_eV": {"r²SCAN+rVV10": 1.91, "rev-vdW-DF2": 1.89, "optB88-vdW": 1.58, "HSE06-D3(BJ)": 1.93, "spread": "0.35 eV (18%)"}, "desorption_barrier_of_the_by_product_eV": {"r²SCAN+rVV10": 0.7, "rev-vdW-DF2": 0.62, "optB88-vdW": 0.76, "HSE06-D3(BJ)": 0.49, "spread": "0.27 eV (39%)"}, "vibrations": "estimated", "log10_prefactor_per_second_at_250_C": 12.5}}, "SiOCH": "The cell holds one molecule, so this is the clean surface."}, "comparison": {"about": "These are calculated steps on ideal slabs, and no forecast of whether or where a film grows, even where the methods agree. A rule that we built on such steps called 22 of 50 published cases of selective deposition rightly (44%), where always saying “no selectivity” gets 25. What follows comes from the same states as the rates above. The precursor's uptake is how often an empty site gains it for at least a second. Where the bound molecule stays that long, every collision is assumed to count, less any that a calculated saddle before that state turns back. Otherwise it's the collisions times the chance of its likeliest reaction that leaves its central atom there. It has a range where a product can fall back or carry that atom off, or where the whole molecule, if it ignored its neighbours, would fill most sites but leaves within a second, as the further step that uses that state up takes a second or no time. Where r²SCAN+rVV10 has a by-product leave within that second, its calculated exit is the further step, and gives no range. By our own criterion the inhibitor stays where a lone molecule takes the layer's form within 100 s at 100 Pa, and then can't return to the gas within a second. A form that loses an H to a metal, or an acidic one to a bare metallic nitride's N or a metal's adsorbed O (whose hop to the metal is assumed), stays instead unless it's over 0.2 eV uphill in free energy, with that H adsorbed or gone as H₂ at 0.1 Pa, and always where we lack the H's energy. The layer is then taken to be complete, unless heat removes one of its molecules, or takes one over the top of a scission on a metal (other than a β hydrogen's), within a second, which may only thin it, and the precursor then has no rate. Nor has it where a form that wouldn't last crosses such a top, or loses one of two fragments other than H, sooner than it returns to the gas. Otherwise, where no form stays the surface is taken to be clean, though a few molecules may still break there, and where only another form does, whose layer wasn't calculated, the precursor has no rate. A layer is full by our own cut-off on what a further molecule gains, and a missing molecule's site is as it was before the inhibitor came. Further bonds, cross-links and reactions of a molecule's leftover ligands are left out, and only a few sorts of loss were searched. A form that has given off a by-product is assumed not to return, though on a hydroxylated oxide it might, by taking a neighbouring OH's proton.", "the_inhibitor's_fate": {"hydroxylated SiGe": {"note": "These leave out its decomposition, which has no calculated rate.", "r²SCAN+rVV10": ["stays", "stays", "stays"], "rev-vdW-DF2": ["stays", "stays", "stays"], "optB88-vdW": ["stays", "stays", "stays"], "HSE06-D3(BJ)": ["stays", "stays", "stays"], "ωB97M-V": ["stays", "stays", "stays"]}, "SiOCH": {"note": "These leave out its decomposition, which has no calculated rate.", "r²SCAN+rVV10": ["stays", "stays", "stays"], "rev-vdW-DF2": ["stays", "stays", "stays"], "optB88-vdW": ["stays", "stays", "stays"], "HSE06-D3(BJ)": ["stays", "stays", "stays"], "ωB97M-V": ["stays", "stays", "stays"]}}, "log10_of_the_precursor's_uptake_on_hydroxylated SiGe_over_that_on_SiOCH": {"without the inhibitor": {"r²SCAN+rVV10": ["-0.2 to 3.7", 2.1, 0.8], "rev-vdW-DF2": ["0.4 to 3.4", 1.9, 0.9], "optB88-vdW": ["-0.8 to 2.9", 1.3, 0.5], "HSE06-D3(BJ)": ["-0.4 to 2.9", 1.4, 0.5], "spread": [1.2, 0.8, 0.4]}}, "at_250_C": {"the inhibitor": "By r²SCAN+rVV10, on hydroxylated SiGe the inhibitor stays, and on SiOCH it stays. On hydroxylated SiGe no rate is given for the layer's loss by heat or H₂. On SiOCH one more molecule would still lower the free energy, by about 0.4 eV, so a real layer may be denser, and may block better. On SiOCH the layer that we call full hides only 20% of the face, not counting any groups of the face's own. On SiOCH no rate is given for the layer's loss by heat.", "without the inhibitor": "By r²SCAN+rVV10, on hydroxylated SiGe the precursor is taken up by reacting (O–H* + Ru(EtCp)₂ → O–Ru(EtCp)* + EtCpH), at under 10^-10 s⁻¹. On hydroxylated SiGe part of that reaction's way has no calculated top, so the rate may be too high. On SiOCH the precursor is taken up by reacting (O–H* + Ru(EtCp)₂ → O–Ru(EtCp)* + EtCpH), at under 10^-10 s⁻¹. On SiOCH part of that reaction's way has no calculated top, so the rate may be too high. Its calculated uptake is at least tenfold faster on hydroxylated SiGe by all 4 methods. It's under 10^-4 s⁻¹ on both by all 4 methods."}}, "run_times": {"about": "Measured hours of all the calculations that this pair draws on, most of which other records share. A card is a GPU.", "programs": ["dft", "dft", "PET-MAD-S 1.6.0", "dft-python", "simple-dftd3 1.7"], "r²SCAN+rVV10": {"core_hours": 943.34, "card_hours": 0.04}, "rev-vdW-DF2": {"core_hours": 52.53}, "optB88-vdW": {"core_hours": 50.08}, "HSE06-D3(BJ)": {"core_hours": 231.72, "card_hours": 0.15}, "ωB97M-V": {"core_hours": 498.53, "card_hours": 0.32}, "searches, and other runs": {"core_hours": 503.18, "card_hours": 0.42}}}